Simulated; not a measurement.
{"formula": "Sc6CuGa5", "space_group": "Cmmm", "property": "Bader charges", "method": {"name": "r²SCAN, with Bader's analysis of the density", "program": "our DFT code", "known_error": "In our tests on over 100 crystals, our DFT code's and VASP's mean charges of an element differed by 0.01 e in the median, and by about 0.3 e at most, in perchlorates, where our DFT code's match a calculation with all the electrons."}, "notes": ["Sites are numbered by element in the order of the structure's list, and are given only where an element's atoms differ by 0.05 e or more.", "A Bader charge is not an oxidation state: in a salt it's usually smaller, and in an alloy it also counts how the atoms share the space.", "Our own script averages the atoms' charges, and gives any maximum of the density on a bond between two like atoms of a non-metal or metalloid to those atoms.", "Electrons between the atoms, as in an electride, count as an atom's unless the density has a maximum there."], "values": {"mean_charges_e": {"Sc": 1.41, "Cu": -1.18, "Ga": -1.45}, "charges_of_unlike_sites_e": {"Ga1": -1.48, "Ga2": -1.51, "Ga3": -1.39}, "mean_basin_volumes_Å3": {"Sc": 12.1, "Cu": 21.4, "Ga": 25.4}}, "structure": {"cell": {"a": 4.71, "b": 14.143, "c": 6.626}, "sites": [["Sc", "4k", 0, 0, 0.2474], ["Sc", "8n", 0, 0.3347, 0.2465], ["Cu", "2b", 0.5, 0, 0], ["Ga", "2c", 0.5, 0, 0.5], ["Ga", "4i", 0, 0.1622, 0], ["Ga", "4j", 0, 0.1674, 0.5]], "relaxed_in": "r²SCAN", "starting_structure": "a calculated one from the Alexandria database"}, "ground_state": {"method": "r²SCAN", "program": "our DFT code", "energy_above_hull_meV_per_atom": 43, "magnetic_order": "none"}, "run_times": {"this_property": ["Our DFT code, r²SCAN single point with Bader charges (12 atoms, 432 k-points): 16 s on 16 vCPUs (AMD EPYC)."]}}